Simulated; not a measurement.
{"formula": "Cu3Au4In", "space_group": "I4/mmm", "property": "band gap", "method": {"name": "HSE06, without phonons or spin–orbit coupling", "program": "dft", "known_error": "In our tests HSE06 closed several narrow gaps, of up to 0.3 eV, and an optical one of 0.75 eV. A zero can also be false where the real crystal has a lower symmetry."}, "values": {"band_gap_eV": 0.0, "band_gap_with_spin_orbit_eV": null}, "structure": {"cell": {"a": 4.217, "c": 14.144}, "sites": [["Cu", "2a", 0, 0, 0], ["Cu", "4e", 0, 0, 0.2489], ["Au", "8g", 0, 0.5, 0.1338], ["In", "2b", 0, 0, 0.5]], "relaxed_in": "r²SCAN", "starting_structure": "a calculated one from the Alexandria database"}, "ground_state": {"method": "r²SCAN", "program": "dft", "energy_above_hull_meV_per_atom": 33, "band_gap_eV": 0.0, "band_gap_with_spin_orbit_eV": 0.0, "magnetic_order": "none"}, "notes_on_the_results": {"notes": ["HSE06 with spin–orbit coupling wasn't run, since so plain a metal would have no gap with it either."]}, "run_times": {"this_property": ["HSE06 single point with band energies (8 atoms, 147 k-points, bands at 9 k-points): 29 s on 16 vCPUs (AMD EPYC)."]}}